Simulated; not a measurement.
{"formula": "C15H14N2O2", "space_group": "P-1", "property": "effective masses", "method": {"name": "r²SCAN+rVV10 without spin–orbit coupling or phonons, as the bare bands' conductivity masses, averaged over each edge's carriers at 300 K", "program": "The DFT code and BoltzTraP2 26.3.1"}, "notes": ["A carrier's mass is the harmonic mean over directions.", "The distance to the next band is the least at one k-point, among the states within 0.1 eV of the edge.", "Values are capped at 50 mₑ. A heavier mass is only rough, and the interpolation's noise can make it far too light.", "Coordinates of k are in the reciprocal axes of the conventional cell.", "The remaining notes are on the crystal's structure and ground state.", "In a crystal of molecules, the gap in r²SCAN+rVV10 was typically 35 to 45% narrower than by G₀W₀ in our tests."], "values": {"electron_mass_mₑ": 4.1, "electron_masses_by_direction_mₑ": {"at 6° from the normal to the bc plane": 2.4, "at 20° from the normal to the ab plane": 4.0, "at 21° from b": 16}, "electron_density_of_states_mass_mₑ": 5.0, "effective_density_of_conduction_states_at_300_K_per_cm3": 2.8e+20, "conduction_bottom_at": "Γ", "distance_to_the_next_conduction_band_eV": 0.08, "hole_mass_mₑ": 10, "hole_masses_by_direction_mₑ": {"at 11° from [11−1]": 4.9, "at 20° from b": 13, "at 18° from [1−11]": "over 50"}, "hole_density_of_states_mass_mₑ": 9.6, "effective_density_of_valence_states_at_300_K_per_cm3": 7.5e+20, "valence_top_at": "zone-boundary point k = (0.5, 0, 0)", "distance_to_the_next_valence_band_eV": 0.0}, "structure": {"cell": {"a": 7.698, "b": 8.376, "c": 10.456, "alpha": 70.55, "beta": 83.23, "gamma": 73.96}, "sites": [["C", "2i", 0.0258, 0.2154, 0.3583], ["C", "2i", 0.0422, 0.2951, 0.0726], ["C", "2i", 0.0453, 0.2008, 0.7492], ["C", "2i", 0.11, 0.3445, 0.6733], ["C", "2i", 0.1188, 0.6624, 0.8575], ["C", "2i", 0.1284, 0.6994, 0.7169], ["C", "2i", 0.1537, 0.0616, 0.8445], ["C", "2i", 0.1898, 0.172, 0.2895], ["C", "2i", 0.197, 0.212, 0.1491], ["C", "2i", 0.2856, 0.3478, 0.6911], ["C", "2i", 0.3225, 0.6367, 0.675], ["C", "2i", 0.3286, 0.0653, 0.8619], ["C", "2i", 0.3962, 0.207, 0.7846], ["C", "2i", 0.402, 0.7844, 0.5829], ["C", "2i", 0.4181, 0.5599, 0.8124], ["H", "2i", 0.0197, 0.1846, 0.4678], ["H", "2i", 0.0475, 0.3242, 0.9635], ["H", "2i", 0.0242, 0.4532, 0.6009], ["H", "2i", 0.0913, 0.8007, 0.2656], ["H", "2i", 0.1015, 0.9516, 0.9053], ["H", "2i", 0.313, 0.1079, 0.3453], ["H", "2i", 0.3254, 0.1787, 0.0972], ["H", "2i", 0.3236, 0.5507, 1.0106], ["H", "2i", 0.3337, 0.8392, 0.4865], ["H", "2i", 0.3904, 0.5595, 0.4227], ["H", "2i", 0.4125, 0.9564, 0.9364], ["H", "2i", 0.3798, 0.8873, 0.6298], ["H", "2i", 0.4533, 0.2647, 0.4343], ["H", "2i", 0.4664, 0.7905, 0.2041], ["O", "2i", 0.2803, 0.5661, 0.4819], ["O", "2i", 0.4192, 0.5068, 0.1729], ["N", "2i", 0.2916, 0.5827, 0.9107], ["N", "2i", 0.3597, 0.493, 0.6131]], "relaxed_in": "r²SCAN+rVV10", "starting_structure": "a measured one from the Crystallography Open Database"}, "ground_state": {"method": "r²SCAN+rVV10", "program": "dft", "energy_above_hull_meV_per_atom": 228, "magnetic_order": "none"}, "notes_on_the_results": {"notes": ["Holes, whose edge lies at the zone-boundary point k = (0.5, 0, 0): 4.91 mₑ at 11° from [11−1], 13.2 at 20° from b and 80 at 18° from [1−11], with a harmonic mean of 10.3. Their density-of-states mass, with all bands and valleys, is 9.64 mₑ. At the edge's own wavevector, the next band lies 0.16 eV lower. Among the states within 0.1 eV of the edge, that vertical distance falls to zero.", "The remaining notes are on the crystal's structure and ground state.", "Its volume ends 8% smaller than in the measured structure from which it began. The calculation leaves out thermal and zero-point expansion."], "on_the_method": {"known_error": "We have no test on crystals of molecules or on bands as narrow as its electrons' and holes', whose masses depend strongly on the functional, and whose real carriers often hop as small polarons."}}, "run_times": {"this_property": ["r²SCAN+rVV10 single point with band energies, 6 runs (66 atoms, 18 k-points): from 6 s (bands at 1 k-point) to 77 s (bands at 320 k-points) on 16 vCPUs, summing to 3.9 min.", "BoltzTraP2, band interpolation and Boltzmann transport (66 atoms, 7 bands, 444 irreducible k-points): 4 s on 4 vCPUs (AMD EPYC).", "Together these used 63 vCPU-minutes."]}}